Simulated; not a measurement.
{"formula": "TiO2", "space_group": "I4_1/amd", "property": "point defect", "of": {"defect": "Pb on Ti's site"}, "method": {"name": "DD-RSH-CAM supercell at one k-point, with the atoms relaxed from where r²SCAN left them after a search in PBEsol, and corrected for its size, with r²SCAN's changes of energy in a larger supercell of 144 atoms", "program": "VASP 6.6.1, with our DFT code for the band gap and the permittivities, and pydefect 0.10.1 for the correction", "known_error": "This sort of defect wasn't checked systematically, but donors' levels deeper than 0.1 eV were 0.4 eV from measured ones on average, and anion vacancies' 0.2 eV; those tests had no larger supercell and no relaxation in the hybrid. This method failed a later check on impurities of many sorts, though it would have passed without the cases in Ge. It missed 6 of 24 measured levels, and we allowed at most a fifth. With each missed one put at a band edge, it was off by 19% of the gap on average, and a guess of mid-gap by 28%. That leaves out 82 more, which it hadn't settled or hadn't been run for. Of the 17 in hosts other than Ge it missed 3, and was off by 14%, against that guess's 25%."}, "notes": ["Charges from +4 to −2 were calculated, in a supercell of 72 atoms whose images lie 9.6 Å apart. There, at one mean-value k-point, away from Γ, VASP relaxed 31 defect structures with PBEsol, and then, with r²SCAN, the best at each charge that the defect held. A relaxation stops, often at its first step in the second functional, once it is predicted to gain under 4 meV more in the first or 8 meV in the second, and that gain is counted. One that runs out of steps may have up to 50 meV left. The size correction (after Kumagai and Oba) uses a static permittivity of 27 to 57 by axis.", "Spin–orbit coupling is left out, and could move a level in the 6p shell of Pb by half an eV or more, though hardly one in its 6s shell.", "An electron that might trap itself beside it wasn't sought. This Pb has no valence electron left to give once the defect's charge is 0, so at +4 the further holes are on the host's atoms. Only the nearest neighbours are listed, so longer bonds may be left out.", "The remaining notes are on the crystal's structure and ground state.", "The gap in r²SCAN is typically 20 to 30% too narrow, by our tests."], "caution": "Some of these results are doubtful; see the notes after them.", "structure": {"origin_choice": 2, "cell": {"a": 3.778, "c": 9.583}, "sites": [["Ti", "4a", 0, 0.75, 0.125], ["O", "8e", 0, 0.25, 0.0823]], "relaxed_in": "r²SCAN", "starting_structure": "a measured one from the Crystallography Open Database"}, "values": {"host_band_gap_eV": 4.64, "stable_charges": null, "transition_levels": [{"charges": "+4/+3", "above_valence_band_eV": null, "below_conduction_band_eV": null}, {"charges": "+3/+1", "above_valence_band_eV": null, "below_conduction_band_eV": null}, {"charges": "+1/0", "above_valence_band_eV": null, "below_conduction_band_eV": null}, {"charges": "0/-2", "above_valence_band_eV": null, "below_conduction_band_eV": null}]}, "ground_state": {"method": "r²SCAN", "program": "our DFT code", "energy_above_hull_meV_per_atom": 0, "magnetic_order": "none"}, "notes_on_the_results": {"notes": ["VASP then relaxed the perfect cell and eight of the defect's structures in DD-RSH-CAM, on the same lattice. The perfect cell's atoms moved by up to 0.02 Å, which gained 0.13 eV, and the defect's structures were given the same moves beforehand. The valence-band top is the perfect cell's highest level, moved by r²SCAN's step from its k-point to the true top. The gap of 4.64 eV is DD-RSH-CAM's by our DFT code on r²SCAN's structure, plus the 0.07 eV by which relaxing widened it at the cell's k-point. DD-RSH-CAM's share of exact exchange falls from 100% at short range to 17% at long range, which is the inverse of the crystal's electronic permittivity, and is half way between at 0.3 Å. Where a band edge is made of d levels whose shell isn't full, DD-RSH-CAM's gap can be far too wide: by 1 to 3 eV in the monoxides from MnO to NiO (Liu et al., 2020, J. Phys.: Condens. Matter 32, 015502). In our tests it is 0.7 eV too wide in TiO₂, whose shell is empty, and in LiCoO₂, whose cobalt has no moment, it is 6.5 eV where HSE06 gives 4.2.", "The study in r²SCAN has these doubts. At a charge of +4, but for the move of the valence-band top to HSE06's, holes are bound hardly more deeply than in the perfect crystal, if at all, and may lie on the host. So that charge isn't counted. At a charge of +3, but for the move of the valence-band top to HSE06's, holes are bound hardly more deeply than in the perfect crystal, if at all, and may lie on the host. So that charge isn't counted. At a charge of +1, but for the move of the valence-band top to HSE06's, holes are bound hardly more deeply than in the perfect crystal, if at all, and may lie on the host. So that charge isn't counted. At a charge of −2, but for the move of the conduction-band bottom to HSE06's, electrons are bound hardly more deeply than in the perfect crystal, if at all, and may lie on the host. So that charge isn't counted. The closed shell at a charge of +2 came out unstable beside a stable open one, from whose structure it wasn't started. So a lower form or spin of it may have been missed, and its energy and levels aren't settled. Whether a charge more positive than 0 is stable isn't known, since that turns on an energy that this method can't give. Whether a charge more negative than 0 is stable isn't known, since that turns on an energy that this method can't give. The hybrid started only from its structures, so a level beside a charge of +4, +3, +2, +1 and −2 isn't settled here either.", "With r²SCAN, VASP also relaxed the states that are stable or nearly so in a larger supercell, of 144 atoms whose images lie 12.2 Å apart, and corrected them likewise. That changed their energies by +0.20 eV at +4, +0.02 eV at +3, +0.11 eV at +2, −0.03 eV at +1, −0.03 eV at 0, −0.01 eV at −1 and +0.05 eV at −2. DD-RSH-CAM wasn't run in that cell, and its energies at those charges are given the same changes. A still larger cell might move a level by up to as much again, either way.", "As the Fermi level rises through the gap, the defect's charge seems to go from +4 to +3, then +1, then 0, then −2. (+4/+3) isn't settled, and came out 0.86 eV above the valence-band top and 3.79 eV below the conduction-band bottom. (+3/+1) isn't settled, and came out 1.34 eV above the valence-band top and 3.30 eV below the conduction-band bottom. It takes more than one electron at once (negative U), and there the charge +2 lies 1.27 eV higher. (+1/0) isn't settled, and came out 1.53 eV above the valence-band top and 3.11 eV below the conduction-band bottom. (0/−2) isn't settled, and came out 4.06 eV above the valence-band top and 0.59 eV below the conduction-band bottom. It takes more than one electron at once (negative U), and there the charge −1 lies 0.24 eV higher.", "Counting from the valence-band top, the study from r²SCAN's energies, in HSE06's gap of 3.6 eV, has (+4/+3) at 0.31 eV; (+3/+1) at 0.70 eV; (+1/0) at 0.72 eV; (0/−2) at 3.31 eV. That puts (+4/+3) 3.33 eV, (+3/+1) 2.94 eV, (+1/0) 2.91 eV and (0/−2) 0.33 eV below HSE06's conduction-band bottom. Not all of that study's levels are settled.", "At a charge of 0, it has 6 O at 2.08 to 2.13 Å, where Ti had 6 O at 1.94 to 1.97 Å. At a charge of +1, with one unpaired electron and 78% of the atoms' spin on one O, it has 6 O at 2.07 to 2.30 Å, where Ti had 6 O at 1.94 to 1.97 Å. At a charge of −2, it has 6 O at 2.23 to 2.39 Å, where Ti had 6 O at 1.94 to 1.97 Å. At a charge of +3, with one unpaired electron and 89% of the atoms' spin on two O, it has 5 O at 2.01 to 2.07 Å, where Ti had 6 O at 1.94 to 1.97 Å (of which 1 O is now 2.91 Å away), and one O atom has moved 1.4 Å away from the defect's site, and two O have formed a bond of 1.30 Å. At a charge of +4, it has 5 O at 2.01 to 2.30 Å, where Ti had 6 O at 1.94 to 1.97 Å (of which 1 O is now 2.64 Å away), and one O atom has moved 1.4 Å off its site, and two O have formed a bond of 1.40 Å.", "The defect's own relaxation in DD-RSH-CAM gained 0.28 eV at +4, 0.30 eV at +3, 0.16 eV at +2, 0.10 eV at +1, 0.02 eV at 0, 0.04 eV at −1 and 0.08 eV at −2.", "The following capture's numbers are only for information, and aren't settled, since its level isn't. At a charge of +1 the defect can capture an electron from the conduction-band bottom, which frees 3.11 eV. The atoms then move, by 2.4 amu^½ Å in mass-weighted distance, and give 1.44 eV to phonons, so the emission peaks at 1.67 eV. Of that relaxation, 0.30 eV is the correction for the cell's size, mostly for the ions' polarisation beyond it. The motion and its forces are only those within the cell. By the forces that set off that motion, the phonons' mean energy is 60 meV, and so the Huang–Rhys factor is 24. That makes the band 0.69 eV wide at half its height in the cold, and 0.76 eV at 300 K. The two states' parabolas cross 0.48 eV up, which is the classical barrier to capture without light. Any error in DD-RSH-CAM's gap passes into these energies.", "No functional gave this defect settled charges or levels, so there are none to compare."]}, "run_times": {"this_property": ["Our DFT code, r²SCAN DFPT permittivity and Born charges with their ground state (6 atoms, 200 k-points, further k-points of its own for the field's response): 10 s on 4 vCPUs (AMD EPYC).", "Our DFT code, RPA@r²SCAN dielectric matrix at one q-point with its ground state (6 atoms, 9 k-points, 614 empty bands, 150 eV screening cutoff): 5 s on 4 vCPUs (AMD EPYC).", "Our DFT code, DD-RSH-CAM single point (6 atoms, 147 k-points): 11 s on 16 vCPUs (AMD EPYC).", "Our DFT code, DD-RSH-CAM's screened stand-in single point with band energies (6 atoms, 147 k-points, bands at 5 k-points): 33 s on 16 vCPUs (AMD EPYC).", "Our DFT code, r²SCAN single point (6 atoms, 147 k-points): 3 s on 4 vCPUs (AMD EPYC).", "Our DFT code, HSE06 single point with band energies (6 atoms, 147 k-points, bands at 5 k-points): 23 s on 16 vCPUs (AMD EPYC).", "Our DFT code, r²SCAN single point with band energies (6 atoms, 243 k-points, bands at 4 k-points): 7 s on 4 vCPUs (AMD EPYC).", "Our DFT code, r²SCAN DFPT Γ-point phonons, permittivity and Born charges with their ground state (6 atoms, 200 k-points, further k-points of its own for the field's response): 23 s on 4 vCPUs (Intel Xeon).", "pydefect, finite-size charge corrections, 53 runs: 2 to 8 s each on 4 vCPUs, summing to 2.2 min.", "Its runs, timed or not, include those on the perfect crystal, and the semilocal search for the defect's structures."]}}